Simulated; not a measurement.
{"formula": "Mg2TiO4", "space_group": "Fd-3m", "property": "electronic permittivity and Born charges", "method": {"name": "HSE06 perturbation theory, with the ions held, on the structure from r²SCAN", "program": "dft", "known_error": "In our tests of HSE06 on 19 crystals without moments, the electronic permittivity was typically 2% from the measured one, and at worst 35% too low."}, "notes": ["The indices and the reflectance, at normal incidence, hold well below the gap and above the vibrations, and the polarisability is by Clausius and Mossotti's relation.", "Tensors have x along a and y in the plane of a and b, and a Born tensor is that of the atom at its site's listed position, with a row for each direction of the field.", "The structure's stability wasn't tested in HSE06.", "The remaining notes are on the crystal's structure and ground state.", "In a wide-gap oxide of Ti, V, Nb, Ta, Mo or W, the gap in r²SCAN is typically 0 to 15% below the measured edge of absorption, by our tests."], "values": {"electronic_permittivity": 3.42, "refractive_index": 1.85, "principal_refractive_indices": [1.85, 1.85, 1.85], "birefringence": 0.0, "reflectance_below_the_gap": 0.089, "electronic_polarisability_Å3_per_formula_unit": 7.84, "electronic_permittivity_tensor": [[3.42, 0, 0], [0, 3.42, 0], [0, 0, 3.42]], "born_charges_e": [{"site": "Mg", "mean": 2.32, "tensor": [[2.32, -0.34, -0.34], [-0.34, 2.32, -0.34], [-0.34, -0.34, 2.32]]}, {"site": "Ti", "mean": 3.69}, {"site": "O", "mean": -2.08, "tensor": [[-2.08, -0.58, -0.58], [-0.58, -2.08, -0.58], [-0.58, -0.58, -2.08]]}]}, "measured": ["Measured: refractive index 1.959 (cubic, at 589 nm)."], "structure": {"origin_choice": 2, "cell": {"a": 8.378}, "sites": [["Mg", "16c", 0, 0, 0], ["Ti", "8b", 0.375, 0.375, 0.375], ["O", "32e", 0.2482, 0.2482, 0.2482]], "relaxed_in": "r²SCAN", "starting_structure": "a calculated one from the Open Quantum Materials Database"}, "ground_state": {"method": "r²SCAN", "program": "dft", "energy_above_hull_meV_per_atom": 0, "magnetic_order": "none"}, "run_times": {"this_property": ["HSE06 single point (14 atoms, 16 k-points): 7 s on 16 vCPUs (AMD EPYC).", "HSE06 DFPT permittivity and Born charges with their ground state (14 atoms, 16 k-points): 30 s on 16 vCPUs (AMD EPYC).", "Together these used 9.9 vCPU-minutes."]}}